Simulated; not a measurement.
{"formula": "BaSr2O3", "space_group": "Immm", "property": "phonon spectrum", "method": {"name": "harmonic phonons by finite displacements in r²SCAN", "program": "The DFT code for the forces and phonopy 4.13 for the interpolation, with our own scripts for the force constants and sums", "known_error": "In our tests of r²SCAN on insulators without moments, the highest optical frequency at Γ, without any longitudinal shift, was typically 1.3% from the measured one (91 crystals) and the entropy at 298 K 1.2% (62), with nine in ten within about 6 and 4%, but one soft polar mode was 30% too low."}, "notes": ["The force constants are from frozen waves at 10 distinct wavevectors, on a superlattice that is at least 10 Å across.", "The LO–TO splitting is from Born charges and ε∞ found by perturbation theory with r²SCAN.", "The optical frequencies at Γ are without the shift of the longitudinal modes.", "The sums over the modes are given whether or not the crystal survives to each temperature, and leave out anharmonicity and thermal expansion.", "An instability between the calculated wavevectors could be missed, as could a weak one to a uniform strain.", "The Debye temperature is that of a Debye spectrum with the same mean frequency, and can lie far from the usual one, which rests on the sound waves.", "The dispersion's lines are in the reciprocal axes of the conventional cell, and run from Γ up to the wave that doubles the primitive cell. A point with * is interpolated, which is least sure for the lowest branches, and can make a real mode imaginary. At ζ = 0 the longitudinal modes have their shift for that direction.", "Wavevectors q are in the reciprocal axes of the conventional cell.", "The remaining notes are on the crystal's structure and ground state.", "The gap in r²SCAN is typically 20 to 30% too narrow, by our tests."], "values": {"has_imaginary_modes": false, "highest_frequency_cm-1": 455, "optical_frequencies_at_gamma_cm-1": [76, 115, 138, 139, 140, 144, 144, 175, 181, 239, 261, 264, 274, 334, 352], "highest_longitudinal_frequency_at_gamma_cm-1": 455, "frequencies_at_zone_boundary_cm-1": {"q = (0, 0, 1)": [54, 73, 74, 90, 100, 110, 139, 145, 147, 158, 161, 200, 236, 251, 258, 282, 402, 447], "q = (0, 1/2, 1/2)": [63, 72, 90, 95, 96, 99, 142, 154, 164, 197, 212, 230, 244, 260, 271, 384, 396, 445], "q = (1/2, 0, 1/2)": [80, 90, 100, 114, 120, 122, 149, 169, 179, 190, 204, 208, 219, 250, 272, 275, 350, 382], "q = (1/2, 1/2, 0)": [80, 85, 100, 112, 132, 143, 152, 174, 205, 224, 225, 236, 253, 268, 280, 339, 346, 424]}, "dispersion_cm-1": {"(ζ, 0, 0)": {"ζ = 0": [0, 0, 0, 87, 115, 138, 139, 144, 144, 175, 181, 193, 261, 264, 274, 334, 352, 450], "ζ = 1/4*": [57, 62, 101, 119, 123, 128, 137, 153, 165, 165, 198, 224, 240, 256, 278, 310, 315, 434], "ζ = 1/2*": [78, 90, 102, 114, 119, 123, 150, 167, 179, 193, 202, 216, 225, 250, 270, 282, 322, 398], "ζ = 3/4*": [76, 81, 81, 98, 110, 144, 148, 152, 158, 164, 188, 206, 226, 239, 269, 306, 375, 378], "ζ = 1": [54, 73, 74, 90, 100, 110, 139, 145, 147, 158, 161, 200, 236, 251, 258, 282, 402, 447]}, "(0, ζ, 0)": {"ζ = 0": [0, 0, 0, 76, 115, 139, 139, 140, 144, 175, 181, 230, 239, 261, 274, 334, 352, 455], "ζ = 1/4*": [42, 44, 80, 82, 110, 113, 119, 153, 166, 190, 193, 243, 249, 256, 272, 361, 372, 448], "ζ = 1/2*": [62, 69, 91, 94, 94, 97, 133, 167, 176, 189, 206, 237, 251, 254, 266, 382, 398, 446], "ζ = 3/4*": [58, 73, 75, 81, 103, 107, 154, 158, 160, 161, 185, 214, 245, 252, 261, 324, 406, 450], "ζ = 1": [54, 73, 74, 90, 100, 110, 139, 145, 147, 158, 161, 200, 236, 251, 258, 282, 402, 447]}, "(0, 0, ζ)": {"ζ = 0": [0, 0, 0, 76, 115, 138, 140, 144, 144, 150, 175, 239, 261, 264, 274, 318, 352, 455], "ζ = 1/4*": [21, 23, 39, 75, 115, 130, 139, 143, 144, 151, 176, 238, 254, 271, 274, 295, 367, 454], "ζ = 1/2*": [41, 42, 73, 75, 113, 116, 130, 140, 150, 156, 172, 237, 245, 255, 272, 277, 385, 451], "ζ = 3/4*": [52, 61, 72, 98, 101, 111, 124, 144, 155, 160, 161, 217, 238, 242, 266, 281, 398, 448], "ζ = 1": [54, 73, 74, 90, 100, 110, 139, 145, 147, 158, 161, 200, 236, 251, 258, 282, 402, 447]}}, "density_of_states": {"bin_width_cm-1": 25, "percent_of_modes": [0, 1, 5, 12, 12, 7, 12, 7, 8, 8, 9, 3, 2, 3, 3, 3, 2, 3, 0]}, "mean_frequency_cm-1": 198, "mean_frequency_by_element_cm-1": {"Ba": 104, "Sr": 136, "O": 271}, "debye_temperature_of_the_mean_frequency_K": 380, "widest_gap_cm-1": 0, "zero_point_energy_meV_per_atom": 36.9, "vibrational_free_energy_meV_per_atom": {"50 K": 36, "100 K": 33, "200 K": 17, "298 K": -10, "600 K": -134, "1000 K": -358}, "vibrational_entropy_J_per_K_mol_atoms": {"50 K": 2.8, "100 K": 9.6, "200 K": 21.8, "298 K": 30.5, "600 K": 47.1, "1000 K": 59.7}, "isochoric_heat_capacity_J_per_K_mol_atoms": {"50 K": 6.1, "100 K": 14.0, "200 K": 20.7, "298 K": 22.8, "600 K": 24.4, "1000 K": 24.7}, "isochoric_specific_heat_at_298_K_J_per_g_K": 0.379, "mean_on_site_force_constant_N_per_m": {"Ba": 104, "Sr": 108, "O": 76}, "rms_displacement_along_one_axis_at_298_K_Å": {"Ba": 0.087, "Sr": 0.084, "O": 0.099}, "rms_displacement_along_one_axis_at_0_K_Å": {"Ba": 0.037, "Sr": 0.04, "O": 0.066}, "rms_displacement_by_axis_at_298_K_Å": {"Ba": {"a": 0.09, "b": 0.081, "c": 0.089}, "Sr": {"a": 0.082, "b": 0.088, "c": 0.082}, "O": {"a": 0.099, "b": 0.1, "c": 0.097}}}, "structure": {"cell": {"a": 3.726, "b": 5.301, "c": 11.267}, "sites": [["Ba", "2a", 0, 0, 0], ["Sr", "4i", 0, 0, 0.3316], ["O", "2d", 0.5, 0, 0.5], ["O", "4j", 0.5, 0, 0.1783]], "relaxed_in": "r²SCAN", "starting_structure": "a calculated one from the Alexandria database"}, "ground_state": {"method": "r²SCAN", "program": "dft", "energy_above_hull_meV_per_atom": 25, "magnetic_order": "none"}, "notes_on_the_results": {"notes": ["The zone's boundary is listed only where a wave doubles the cell. The softest mode there has 94% of its kinetic energy on Ba, and moves the atoms mostly along a. Ba moves furthest.", "The spectrum has no gap wider than 6 cm⁻¹."]}, "run_times": {"this_property": ["r²SCAN single point, 32 runs: from 12 s (6 atoms, 192 k-points) to 30 s (12 atoms, 96 k-points) on 4 vCPUs (AMD EPYC), summing to 13 min.", "r²SCAN single point, 25 runs: from 9 s (18 atoms, 64 k-points) to 41 s (36 atoms, 32 k-points) on 16 vCPUs (AMD EPYC), summing to 9.7 min.", "r²SCAN DFPT permittivity and Born charges with their ground state (6 atoms, 135 k-points, further k-points of its own for the field's response): 23 s on 4 vCPUs (AMD EPYC).", "phonopy, phonon spectrum and thermal properties from given force constants (6 atoms): 3 s on 4 vCPUs (Intel Xeon).", "phonopy, phonon density of states from given force constants (6 atoms): 2 s on 4 vCPUs (Intel Xeon).", "phonopy, phonon dispersion from given force constants (6 atoms): 1 s on 4 vCPUs (Intel Xeon).", "Together these used 3.5 vCPU-hours."]}}